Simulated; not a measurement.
{"formula": "Sc11Rh4Ga9", "space_group": "Cmmm", "property": "orbital make-up of the electronic states", "method": {"name": "r²SCAN, with Löwdin's projections of the states", "program": "our DFT code", "known_error": "In our tests on 61 crystals, our DFT code and VASP agreed within 0.05 eV on a centre and 1 point on a share nine times in ten, but another choice of orbitals often changes a share by 10 to 60% of itself, and typically moves a centre by 0.1 eV, or by 0.3 for an early metal's d and 0.7 for a metal's p."}, "notes": ["Our DFT code projects the states on free atoms' orbitals, made orthogonal by Löwdin's method, and our own script averages over energy, so counts and shares are approximate.", "A shell's centre is the mean energy of the middle 80% of its filled states, over all its element's atoms, and its marks are the means around their 10% and 90% points. Its count includes its share of the bonds, so a formally empty shell has one too.", "Energies are from the Fermi level, and states are counted down to −12 eV, or −17 for Sc 3d, Ga 4s and Ga 4p. A shell may have gaps between its marks, so its centre is a mean and needn't be a level. Weight in a distant band can pull a mark far out, and the centre too.", "Densities of states are of both spins, and are converged to about 5%, except beside narrow peaks and in dips. Those at the Fermi level are averaged over about 0.1 eV, so beside a steep edge they take in its tail.", "The rest of the states lies in shells that aren't named, such as most elements' outer s, or in no orbital, as between the atoms. Most metals' empty p shells aren't projected on, so their neighbours' counts and shares take in part of that weight.", "The d shell of Sc is wide enough to take in part of the neighbours' states, so its weight in the filled states and at the Fermi level can be too high."], "values": {"filled_shells": {"Sc 3d": {"electrons_per_atom": 1.8, "centre_eV": -2.01, "lower_mark_eV": -5.1, "upper_mark_eV": -0.3}, "Rh 4d": {"electrons_per_atom": 8.4, "centre_eV": -2.86, "lower_mark_eV": -3.9, "upper_mark_eV": -1.4}, "Ga 4s": {"electrons_per_atom": 1.2, "centre_eV": -6.52, "lower_mark_eV": -8.4, "upper_mark_eV": -2.9}, "Ga 4p": {"electrons_per_atom": 2.4, "centre_eV": -2.46, "lower_mark_eV": -5.7, "upper_mark_eV": -0.6}}, "states_at_the_fermi_level_per_eV_per_atom": 0.5, "mean_states_per_eV_per_atom_in_ranges_from_the_fermi_level": {"−1.5 to 0 eV": 0.6, "−0.3 to 0 eV": 0.45, "0 to 0.3 eV": 0.5, "0 to 1.5 eV": 0.58}, "shares_at_the_fermi_level_percent": {"Sc 3d": 61, "Ga 4p": 21, "Rh 4d": 8, "Ga 4s": 2, "the rest": 8}, "states_at_the_fermi_level_per_eV_per_atom_of_its_element": {"Sc 3d": 0.66, "Rh 4d": 0.25, "Ga 4s": 0.02, "Ga 4p": 0.28}}, "structure": {"cell": {"a": 13.271, "b": 19.906, "c": 3.308}, "sites": [["Sc", "2a", 0, 0, 0], ["Sc", "4g", 0.3049, 0, 0], ["Sc", "4i", 0, 0.1629, 0], ["Sc", "4i", 0, 0.3718, 0], ["Sc", "8p", 0.2382, 0.1723, 0], ["Rh", "8q", 0.1564, 0.3976, 0.5], ["Ga", "2c", 0.5, 0, 0.5], ["Ga", "8q", 0.1033, 0.2648, 0.5], ["Ga", "8q", 0.144, 0.0706, 0.5]], "relaxed_in": "r²SCAN", "starting_structure": "a calculated one from the Alexandria database"}, "ground_state": {"method": "r²SCAN", "program": "our DFT code", "energy_above_hull_meV_per_atom": 23, "magnetic_order": "none"}, "notes_on_the_results": {"notes": ["Within 1.5 eV of the Fermi level the density of states, per eV and atom and averaged over about 0.1 eV, is highest (0.76) at the upper end of that range. Within 1.5 eV of the Fermi level it is lowest (0.43) at +0.35 eV."]}, "run_times": {"this_property": ["Our DFT code, r²SCAN single point with density of states (24 atoms, 176 k-points, 720-point k-mesh for the density of states): 3.5 min on 16 vCPUs (Intel Xeon)."]}}